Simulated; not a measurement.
{"formula": "SrYIn", "space_group": "Pnma", "property": "relaxed structure and formation energy", "method": {"name": "r²SCAN", "program": "dft", "known_error": "On alloys and other crystals with few anions or none in our tests, it missed measured formation enthalpies by 0.05 eV per atom and volumes by 1.5% on average. Its competing phases and elements may have used any of our builds. Put on one zero, their energies agreed within 0.13 meV per atom in nine of ten, but about one magnetic run in fifty ended in another state."}, "notes": ["A learned potential took the relaxation's first steps, and DFT finished it. No distortion of lower symmetry was looked for, except any that an order of spins or orbitals brings, so the crystal may be unstable against one.", "The hull is built from a list of measured and predicted phases of these elements, in the same method. Most of those were relaxed by a learned potential and then loosely by DFT, which in a few left the potential's cell as it was.", "In our tests the cohesive energies of 22 transition metals missed by 0.4 eV per atom on average, and a compound carries its elements' errors in proportion.", "The formation energy is relative to fcc Sr (ferromagnetic in r²SCAN, unlike the real metal; the moments lower that metal by about 8 meV per Sr atom), hcp Y (ferromagnetic in r²SCAN, unlike the real metal; the moments lower that metal by about 40 meV per Y atom) and tetragonal In.", "Our list of phases has no other structure of this formula, so none was compared.", "In an intermetallic compound, boride, carbide or silicide of a transition metal, the gap in r²SCAN can be too wide as well as too narrow."], "caution": "Some of these results are doubtful; see the notes after them.", "structure": {"cell": {"a": 8.504, "b": 5.242, "c": 9.249}, "sites": [["Sr", "4c", 0.0173, 0.25, 0.1825], ["Y", "4c", 0.1496, 0.25, 0.5774], ["In", "4c", 0.2807, 0.25, 0.8981]], "relaxed_in": "r²SCAN", "before_relaxation": {"source": "a calculated one from the Alexandria database", "space_group": "Pnma", "cell": {"a": 8.429, "b": 5.237, "c": 9.366}, "sites": [["Sr", "4c", 0.0173, 0.25, 0.1834], ["Y", "4c", 0.1498, 0.25, 0.5746], ["In", "4c", 0.2767, 0.25, 0.8952]]}}, "values": {"formation_energy_eV_per_atom": -0.454, "energy_above_hull_meV_per_atom": 27, "cohesive_energy_eV_per_atom": 3.23, "band_gap_eV": 0.07, "gap_is_direct": false, "least_direct_gap_eV": 0.08, "density_g_per_cm3": 4.69, "volume_Å3_per_atom": 34.36, "magnetic_order": "none", "dimensions_of_bonding": 3, "is_polar": false, "nearest_neighbours_Å": {"Y–In": 3.15, "Sr–In": 3.46}, "neighbours": {"Sr": "5 In (1 at 3.46, 2 at 3.71 and 2 at 3.72 Å), 6 Y at 3.72 to 3.98 Å and 2 Sr at 4.28 Å", "Y": "4 In (1 at 3.15, 2 at 3.16 and 1 at 3.17 Å), 6 Sr at 3.72 to 3.98 Å and 2 Y at 3.92 Å", "In": "4 Y (1 at 3.15, 2 at 3.16 and 1 at 3.17 Å) and 5 Sr (1 at 3.46, 2 at 3.71 and 2 at 3.72 Å)"}, "lowest_mixture_of_other_formulas": [{"formula": "Y3In2", "space_group": "I4/mcm", "share_of_atoms": 0.556, "formation_energy_eV_per_atom": -0.592, "structure_is_by_analogy": true}, {"formula": "Sr28In11", "space_group": "Imm2", "share_of_atoms": 0.394, "formation_energy_eV_per_atom": -0.388, "structure_is_from": "the Materials Project"}, {"formula": "Sr", "share_of_atoms": 0.051}], "energy_above_that_mixture_meV_per_atom": 27}, "notes_on_the_results": {"notes": ["With a gap as narrow as this crystal's, r²SCAN can put the wrong valley lowest, as it does in Ge.", "No moments survive from a start with parallel spins.", "The band gap is indirect, from Γ to a point near k = (0.12, 0, 0). At their nearest, the two edges' k-points lie 0.09 Å⁻¹ apart. The least direct gap lies at a point near k = (0.1, 0, 0). Here k is in the reciprocal axes of the conventional cell."]}, "run_times": {"relaxation_and_ground_state": ["The learned potential PET-MAD, first guess at the structure, which DFT may not use (12 atoms): 10 s on 4 vCPUs (AMD EPYC).", "r²SCAN single point, 5 runs (12 atoms): from 8 s (45 k-points, light settings) to 28 s (24 k-points, spin-polarised) on 4 vCPUs (AMD EPYC), summing to 81 s.", "r²SCAN relaxation (12 atoms, 90 k-points, 5 steps): 13 s on 16 vCPUs (AMD EPYC).", "r²SCAN single point with band energies (12 atoms, 60 k-points, bands at 87 k-points): 12 s on 16 vCPUs (AMD EPYC).", "r²SCAN single point with band energies, 3 runs (12 atoms, 60 k-points): from 12 s (bands at 7 k-points) to 15 s (bands at 14 k-points) on 4 vCPUs (AMD EPYC), summing to 41 s.", "Together these used 15 vCPU-minutes."]}}